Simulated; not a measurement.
{"formula": "HfRh3Ge2", "space_group": "P6_3/mmc", "property": "plasma frequency and Fermi velocity", "method": {"name": "r²SCAN", "program": "The DFT code and BoltzTraP2 26.3.1", "known_error": "In our tests on 28 metals, its plasma frequencies missed the measured ones by 13% in the median and were mostly too high, most of all in the magnets Fe and FeSn, at 1.7 and 2.6 times the measured."}, "notes": ["BoltzTraP2 interpolated the bands from 260 irreducible k-points. The sums over the Fermi surface are at 300 K, without spin–orbit coupling. The plasma frequency is Drude's, unscreened. All electrons are taken to have one mean free path λ, which isn't calculated. Correlations that make electrons heavier are left out."], "structure": {"cell": {"a": 4.244, "c": 11.651}, "sites": [["Hf", "2b", 0, 0, 0.25], ["Rh", "2a", 0, 0, 0], ["Rh", "4f", "1/3", "2/3", 0.1262], ["Ge", "4f", "1/3", "2/3", 0.5932]], "relaxed_in": "r²SCAN", "starting_structure": "a calculated one from the Alexandria database"}, "values": {"plasma_frequency_eV": 3.92, "rms_fermi_velocity_1e5_m_per_s": 5.93, "resistivity_times_mean_free_path_1e-16_ohm_m2": 19.8, "lowest_plasma_frequency_eV": 2.28, "highest_plasma_frequency_eV": 4.53, "resistivity_times_mean_free_path_along_best_axis_1e-16_ohm_m2": 15.2, "resistivity_times_mean_free_path_along_worst_axis_1e-16_ohm_m2": 51.8}, "ground_state": {"method": "r²SCAN", "program": "dft", "energy_above_hull_meV_per_atom": 9, "magnetic_order": "none"}, "notes_on_the_results": {"notes": ["The plasma frequency is 4.53 eV in the ab plane and 2.28 along c, with a root mean square of 3.92. On their own k-mesh, these sums have 0.25 states per eV and atom at the Fermi level.", "The resistivity times λ is 15.2 × 10⁻¹⁶ Ω m² in the ab plane and 51.8 along c, with a harmonic mean of 19.8."]}, "run_times": {"this_property": ["r²SCAN single point with band energies (12 atoms, 324 k-points, bands at 48 k-points): 24 s on 4 vCPUs (AMD EPYC).", "r²SCAN single point with band energies, 4 runs (12 atoms, 324 k-points): from 10 s (bands at 120 k-points) to 26 s (bands at 320 k-points) on 16 vCPUs (AMD EPYC), summing to 79 s.", "BoltzTraP2, band interpolation and Boltzmann transport, 3 runs (12 atoms, 9 bands): from 5 s (48 irreducible k-points) to 8 s (260 irreducible k-points) on 4 vCPUs (AMD EPYC), summing to 19 s.", "Together these used 24 vCPU-minutes."]}}